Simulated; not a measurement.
{"material": "Cu(111) on Al-ended Ti₃AlC₂(0001) (312 MAX structure)", "family": "metal films on conducting carbides and nitrides", "design": {"metal": "Cu(111)", "substrate": "Ti3AlC2(0001):Al"}, "interface": "Cu(111) on Al-ended Ti₃AlC₂(0001) (312 MAX structure)", "metal_structure": "fcc", "model": "A clean film on a clean face, at 0 K. It is strained to a common cell with at least six of its atoms to a layer, and never to a smaller one or a multiple of that, even where the two lattices match, so it usually meets the face at many different sites. The work of adhesion is the work to part them, or twice the metal's surface energy if that is less. The contact angle follows from it by the Young–Dupré equation.", "method": "r²SCAN+rVV10 with PAW at 450 eV, in the DFT code. The learned potential PET-MAD searched for the face's reconstruction and the film's placing, and DFT relaxed the lowest that it found, with the ceramic's lower half held and the film's outer layers rigid. There is no dipole correction. Each material's crystal and surface energy, and an insulator's band edges, were calculated once beforehand, and aren't among this design's timed runs.", "check_against_measurements": {"summary": "The work of adhesion was compared with published wetting, mostly read at second hand (Samsonov 1980, Xiao 1996, Nicholas 1998, Frage 2002, and others). Nearly all is of liquid drops, whose works were divided by 0.78, the median ratio of the liquids' measured tensions to the calculated surface energies. Only six pairs on these crystals were scored, too few for a verdict. Changes between Ag, Cu, Co and Ni on TiN were 0.89 J/m² off, against 1.68 for predicting none. The one change of substrate was 2.7 J/m² off, against a single doubtful angle for Co on ZrN, so the least change is supported only for a change of metal. On TiN and TiC, Ag, Cu, Co and Sn came out 0.5 to 1.2 J/m² too high. Pairs that reacted in the laboratory or were disputed were left out, though some are allowed here, such as Co on TiC. The angle was not scored, and the height is unchecked. Those six are all on the rock salt structure. Two that were found later, Cu on Mo₂C and Ag on Ti₂SnC, were missed by 0.1 and 0.2 J/m². The second was calculated to wet fully, so its value is just twice silver's surface energy. The other structures are unchecked, as are films of Sb, Bi and compounds.", "properties": {"work of adhesion": {"bar": "missed, with an error in a change of 1.30 J/m² where at most 0.45 was allowed, on 4 independent changes where 8 were needed", "least_change_taken_as_resolved": "1.5 J/m²"}}}, "warnings": ["This face's ending names its highest atoms, or an ionic crystal's highest cation, which needn't make up its whole outer plane."], "work_of_adhesion_J_per_m2": 3.31, "work_to_part_J_per_m2": 3.31, "work_to_part_before_sides_relax_J_per_m2": 3.47, "work_to_part_by_PET_MAD_J_per_m2": 2.88, "given_back_as_sides_relax_J_per_m2": {"film": 0.11, "ceramic": 0.06}, "contact_angle_degrees": 38, "metal_surface_energy_J_per_m2": 1.85, "ceramic_surface_energy_mean_of_both_faces_J_per_m2": 2.29, "first_layer_above_highest_ceramic_atom_angstrom": 2.09, "first_layer_to_nearest_ceramic_atom": {"Cu–Ti": {"least_angstrom": 4.29, "mean_angstrom": 4.52, "film_atoms": 12, "film_atoms_near_the_least": 8, "near_means_within_angstrom": 0.35}, "Cu–C": {"least_angstrom": 5.42, "mean_angstrom": 5.57, "film_atoms": 12, "film_atoms_near_the_least": 10, "near_means_within_angstrom": 0.35}, "Cu–Al": {"least_angstrom": 2.37, "mean_angstrom": 2.46, "film_atoms": 12, "film_atoms_near_the_least": 12, "near_means_within_angstrom": 0.35}}, "in_the_top_angstrom_of_a_cell_of_the_bare_face": "1 Al", "area_angstrom2": 65.0, "film_principal_strains": [0.0538, -0.0633], "angle_as_laid_between_film_shortest_in_plane_bond_and_face_shortest_repeat_degrees": 27.0, "k_mesh": [5, 2, 1], "crystals": ["Ti₃AlC₂ is indexed in P63/mmc, with a = 3.064 Å, c = 18.600 Å, as DFT relaxed it. It started from the Materials Project's entry mp-3747, which PET-MAD relaxed first."], "structure_relaxed_by_PET_MAD": {"cell_angstrom": [[-4.596, 2.653, 0.0], [-6.128, -10.614, 0.0], [0.0, 0.0, 35.637]], "elements": ["Ti", "Ti", "Ti", "Ti", "Ti", "Ti", "Ti", "Ti", "C", "C", "C", "C", "C", "C", "C", "C", "Ti", "Ti", "Ti", "Ti", "Ti", "Ti", "Ti", "Ti", "C", "C", "C", "C", "C", "C", "C", "C", "Ti", "Ti", "Ti", "Ti", "Ti", "Ti", "Ti", "Ti", "Al", "Al", "Al", "Al", "Al", "Al", "Al", "Al", "Ti", "Ti", "Ti", "Ti", "Ti", "Ti", "Ti", "Ti", "C", "C", "C", "C", "C", "C", "C", "C", "Ti", "Ti", "Ti", "Ti", "Ti", "Ti", "Ti", "Ti", "C", "C", "C", "C", "C", "C", "C", "C", "Ti", "Ti", "Ti", "Ti", "Ti", "Ti", "Ti", "Ti", "Al", "Al", "Al", "Al", "Al", "Al", "Al", "Al", "Cu", "Cu", "Cu", "Cu", "Cu", "Cu", "Cu", "Cu", "Cu", "Cu", "Cu", "Cu", "Cu", "Cu", "Cu", "Cu", "Cu", "Cu", "Cu", "Cu", "Cu", "Cu", "Cu", "Cu", "Cu", "Cu", "Cu", "Cu", "Cu", "Cu", "Cu", "Cu", "Cu", "Cu", "Cu", "Cu", "Cu", "Cu", "Cu", "Cu", "Cu", "Cu", "Cu", "Cu", "Cu", "Cu", "Cu", "Cu"], "positions_angstrom": [[-7.66, -6.191, 5.5], [-6.128, -8.845, 5.5], [-6.128, -3.538, 5.5], [-4.596, -6.191, 5.5], [-4.596, -0.884, 5.5], [-3.064, -3.538, 5.5], [-3.064, 1.769, 5.5], [-1.532, -0.884, 5.5], [-6.128, -7.076, 6.523], [-9.192, -7.076, 6.523], [-4.596, -4.422, 6.523], [-7.66, -4.422, 6.523], [-3.064, -1.769, 6.523], [-6.128, -1.769, 6.523], [-1.532, 0.884, 6.523], [-4.596, 0.884, 6.523], [-9.192, -5.307, 7.852], [-7.66, -7.961, 7.852], [-7.66, -2.654, 7.852], [-6.128, -5.307, 7.852], [-6.128, -0.0, 7.852], [-4.596, -2.654, 7.852], [-4.596, 2.653, 7.852], [-3.064, -0.0, 7.852], [-7.66, -6.192, 9.13], [-6.128, -8.845, 9.13], [-6.128, -3.538, 9.13], [-4.596, -6.192, 9.13], [-4.596, -0.885, 9.13], [-3.064, -3.538, 9.13], [-3.064, 1.769, 9.13], [-1.532, -0.885, 9.13], [-6.128, -7.076, 10.205], [-9.192, -7.076, 10.205], [-4.596, -4.423, 10.205], [-7.66, -4.423, 10.205], [-3.064, -1.769, 10.205], [-6.128, -1.769, 10.205], [-1.532, 0.884, 10.205], [-4.596, 0.884, 10.205], [-4.596, -7.96, 12.492], [-7.66, -7.96, 12.492], [-3.064, -5.307, 12.492], [-6.128, -5.307, 12.492], [-1.532, -2.653, 12.492], [-4.596, -2.653, 12.492], [0.0, 0.0, 12.492], [-3.064, -0.0, 12.492], [-6.128, -7.077, 14.781], [-9.192, -7.076, 14.781], [-4.595, -4.422, 14.782], [-7.659, -4.422, 14.782], [-3.064, -1.769, 14.783], [-6.128, -1.769, 14.783], [-1.532, 0.884, 14.782], [-4.596, 0.883, 14.782], [-7.659, -6.192, 15.857], [-6.128, -8.846, 15.857], [-6.128, -3.538, 15.859], [-4.595, -6.193, 15.858], [-4.596, -0.886, 15.86], [-3.065, -3.538, 15.86], [-3.065, 1.768, 15.858], [-1.532, -0.886, 15.859], [-4.595, -7.961, 17.153], [-7.665, -7.959, 17.155], [-3.067, -5.301, 17.158], [-6.126, -5.305, 17.154], [-1.536, -2.653, 17.158], [-4.595, -2.653, 17.158], [0.001, 0.0, 17.155], [-3.066, 0.003, 17.156], [-6.128, -7.075, 18.445], [-9.188, -7.082, 18.459], [-4.589, -4.422, 18.464], [-7.661, -4.423, 18.447], [-3.064, -1.777, 18.457], [-6.14, -1.763, 18.454], [-1.542, 0.891, 18.45], [-4.59, 0.888, 18.454], [-7.652, -6.185, 19.53], [-6.132, -8.841, 19.506], [-6.133, -3.535, 19.51], [-4.598, -6.2, 19.531], [-4.599, -0.885, 19.516], [-3.068, -3.532, 19.564], [-3.069, 1.773, 19.557], [-1.53, -0.877, 19.515], [-4.64, -8.097, 21.781], [-7.529, -7.916, 21.805], [-3.055, -5.471, 21.811], [-6.031, -5.215, 21.79], [-1.365, -2.557, 21.791], [-4.85, -2.555, 21.823], [-0.174, 0.163, 21.82], [-3.061, -0.183, 21.785], [-1.96, -3.953, 23.829], [-4.143, -2.617, 24.093], [-4.178, -5.02, 23.92], [-3.91, -7.408, 23.976], [-6.334, -3.705, 23.837], [-6.305, -6.221, 23.988], [-6.105, -8.625, 23.831], [-5.986, -11.088, 24.096], [-8.515, -7.182, 23.9], [-8.3, -9.629, 23.827], [-2.051, -1.445, 23.89], [-4.371, -0.22, 23.891], [-1.142, -2.556, 25.97], [-3.431, -1.252, 26.035], [-3.286, -3.709, 26.052], [-3.168, -6.107, 25.997], [-5.619, -2.338, 26.018], [-5.497, -4.78, 26.01], [-5.339, -7.229, 26.029], [-5.236, -9.655, 26.028], [-7.665, -5.889, 26.042], [-7.516, -8.303, 25.946], [-7.418, -10.733, 26.032], [-9.656, -9.46, 26.05], [-0.364, -1.232, 28.081], [-2.662, 0.095, 28.081], [-2.534, -2.337, 28.081], [-2.406, -4.77, 28.081], [-4.832, -1.011, 28.081], [-4.704, -3.443, 28.081], [-4.576, -5.875, 28.081], [-4.449, -8.308, 28.081], [-6.874, -4.549, 28.081], [-6.747, -6.981, 28.081], [-6.619, -9.413, 28.081], [-8.917, -8.086, 28.081], [-1.725, -3.59, 30.137], [-4.023, -2.264, 30.137], [-3.896, -4.696, 30.137], [-3.768, -7.128, 30.137], [-6.194, -3.369, 30.137], [-6.066, -5.802, 30.137], [-5.938, -8.234, 30.137], [-5.811, -10.666, 30.137], [-8.236, -6.907, 30.137], [-8.109, -9.34, 30.137], [-1.853, -1.158, 30.137], [-4.151, 0.169, 30.137]]}, "structure_relaxed_by_DFT": {"cell_angstrom": [[-4.596, 2.653, 0.0], [-6.128, -10.614, 0.0], [0.0, 0.0, 35.637]], "elements": ["Ti", "Ti", "Ti", "Ti", "Ti", "Ti", "Ti", "Ti", "C", "C", "C", "C", "C", "C", "C", "C", "Ti", "Ti", "Ti", "Ti", "Ti", "Ti", "Ti", "Ti", "C", "C", "C", "C", "C", "C", "C", "C", "Ti", "Ti", "Ti", "Ti", "Ti", "Ti", "Ti", "Ti", "Al", "Al", "Al", "Al", "Al", "Al", "Al", "Al", "Ti", "Ti", "Ti", "Ti", "Ti", "Ti", "Ti", "Ti", "C", "C", "C", "C", "C", "C", "C", "C", "Ti", "Ti", "Ti", "Ti", "Ti", "Ti", "Ti", "Ti", "C", "C", "C", "C", "C", "C", "C", "C", "Ti", "Ti", "Ti", "Ti", "Ti", "Ti", "Ti", "Ti", "Al", "Al", "Al", "Al", "Al", "Al", "Al", "Al", "Cu", "Cu", "Cu", "Cu", "Cu", "Cu", "Cu", "Cu", "Cu", "Cu", "Cu", "Cu", "Cu", "Cu", "Cu", "Cu", "Cu", "Cu", "Cu", "Cu", "Cu", "Cu", "Cu", "Cu", "Cu", "Cu", "Cu", "Cu", "Cu", "Cu", "Cu", "Cu", "Cu", "Cu", "Cu", "Cu", "Cu", "Cu", "Cu", "Cu", "Cu", "Cu", "Cu", "Cu", "Cu", "Cu", "Cu", "Cu"], "positions_angstrom": [[-7.66, -6.191, 5.5], [-6.128, -8.845, 5.5], [-6.128, -3.538, 5.5], [-4.596, -6.191, 5.5], [-4.596, -0.884, 5.5], [-3.064, -3.538, 5.5], [-3.064, 1.769, 5.5], [-1.532, -0.884, 5.5], [-6.128, -7.076, 6.523], [-9.192, -7.076, 6.523], [-4.596, -4.422, 6.523], [-7.66, -4.422, 6.523], [-3.064, -1.769, 6.523], [-6.128, -1.769, 6.523], [-1.532, 0.884, 6.523], [-4.596, 0.884, 6.523], [-9.192, -5.307, 7.852], [-7.66, -7.961, 7.852], [-7.66, -2.654, 7.852], [-6.128, -5.307, 7.852], [-6.128, -0.0, 7.852], [-4.596, -2.654, 7.852], [-4.596, 2.653, 7.852], [-3.064, -0.0, 7.852], [-7.66, -6.192, 9.13], [-6.128, -8.845, 9.13], [-6.128, -3.538, 9.13], [-4.596, -6.192, 9.13], [-4.596, -0.885, 9.13], [-3.064, -3.538, 9.13], [-3.064, 1.769, 9.13], [-1.532, -0.885, 9.13], [-6.128, -7.076, 10.205], [-9.192, -7.076, 10.205], [-4.596, -4.423, 10.205], [-7.66, -4.423, 10.205], [-3.064, -1.769, 10.205], [-6.128, -1.769, 10.205], [-1.532, 0.884, 10.205], [-4.596, 0.884, 10.205], [-4.596, -7.96, 12.492], [-7.66, -7.96, 12.492], [-3.064, -5.307, 12.492], [-6.128, -5.307, 12.492], [-1.532, -2.653, 12.492], [-4.596, -2.653, 12.492], [0.0, 0.0, 12.492], [-3.064, 0.0, 12.492], [-6.122, -7.08, 14.782], [-9.186, -7.08, 14.782], [-4.589, -4.426, 14.784], [-7.653, -4.426, 14.783], [-3.058, -1.773, 14.784], [-6.122, -1.772, 14.784], [-1.527, 0.88, 14.783], [-4.591, 0.88, 14.784], [-7.652, -6.196, 15.856], [-6.12, -8.85, 15.856], [-6.12, -3.542, 15.858], [-4.587, -6.196, 15.857], [-4.589, -0.89, 15.859], [-3.057, -3.542, 15.86], [-3.057, 1.764, 15.858], [-1.525, -0.89, 15.858], [-4.586, -7.967, 17.146], [-7.653, -7.966, 17.149], [-3.056, -5.311, 17.152], [-6.118, -5.313, 17.148], [-1.525, -2.66, 17.151], [-4.587, -2.66, 17.152], [0.01, -0.006, 17.148], [-3.056, -0.005, 17.15], [-6.117, -7.08, 18.433], [-9.179, -7.084, 18.438], [-4.582, -4.428, 18.442], [-7.65, -4.431, 18.435], [-3.054, -1.781, 18.442], [-6.126, -1.771, 18.441], [-1.529, 0.882, 18.436], [-4.582, 0.882, 18.438], [-7.642, -6.198, 19.515], [-6.119, -8.851, 19.5], [-6.118, -3.545, 19.505], [-4.582, -6.206, 19.513], [-4.585, -0.891, 19.506], [-3.056, -3.545, 19.539], [-3.053, 1.765, 19.53], [-1.517, -0.888, 19.506], [-4.621, -8.076, 21.764], [-7.546, -7.947, 21.778], [-3.044, -5.457, 21.784], [-6.01, -5.246, 21.774], [-1.388, -2.58, 21.767], [-4.792, -2.568, 21.811], [-0.098, 0.119, 21.804], [-3.044, -0.132, 21.759], [-1.996, -3.943, 23.816], [-4.157, -2.623, 24.093], [-4.201, -5.024, 23.884], [-3.93, -7.403, 23.973], [-6.339, -3.697, 23.794], [-6.332, -6.225, 23.977], [-6.12, -8.638, 23.785], [-6.006, -11.096, 24.093], [-8.54, -7.176, 23.861], [-8.335, -9.612, 23.831], [-2.068, -1.424, 23.848], [-4.397, -0.238, 23.843], [-1.135, -2.517, 25.928], [-3.418, -1.225, 25.999], [-3.279, -3.681, 26.041], [-3.158, -6.075, 25.955], [-5.613, -2.299, 25.996], [-5.489, -4.747, 25.97], [-5.334, -7.198, 26.01], [-5.225, -9.627, 25.994], [-7.658, -5.854, 26.029], [-7.509, -8.264, 25.906], [-7.412, -10.69, 26.013], [-9.652, -9.434, 26.034], [-0.372, -1.238, 28.042], [-2.67, 0.088, 28.042], [-2.542, -2.344, 28.042], [-2.415, -4.776, 28.042], [-4.84, -1.017, 28.042], [-4.712, -3.45, 28.042], [-4.585, -5.882, 28.042], [-4.457, -8.314, 28.042], [-6.883, -4.555, 28.042], [-6.755, -6.987, 28.042], [-6.628, -9.42, 28.042], [-8.925, -8.093, 28.042], [-1.734, -3.597, 30.098], [-4.032, -2.27, 30.098], [-3.904, -4.702, 30.098], [-3.776, -7.135, 30.098], [-6.202, -3.376, 30.098], [-6.074, -5.808, 30.098], [-5.947, -8.24, 30.098], [-5.819, -10.673, 30.098], [-8.244, -6.914, 30.098], [-8.117, -9.346, 30.098], [-1.861, -1.165, 30.098], [-4.159, 0.162, 30.098]]}, "run_times": ["search of a film's placings with PET-MAD (144 atoms): 84 s on 16 vCPUs (AMD EPYC).", "r²SCAN+rVV10 relaxation of a slab, 5 runs (48 to 144 atoms): 73 to 465 s each on 16 vCPUs (AMD EPYC)."]}